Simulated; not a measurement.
{"formula": "Sr3Ca2Si2N6", "space_group": "C2/c", "property": "band gap under pressure", "method": {"name": "r²SCAN, from cells of slightly less and more volume with the shape and atoms relaxed, at 0 K", "program": "dft", "known_error": "In our tests of r²SCAN on nine mostly stiff crystals without moments, the gap's dE/d ln V was on average 1.0 eV from the measured one and its dE/dP 7 meV per GPa, though a soft crystal's error per GPa can be many times that."}, "notes": ["The remaining notes are on the crystal's structure and ground state.", "The gap in r²SCAN is typically 20 to 30% too narrow, by our tests."], "values": {"gap_slope_with_pressure_meV_per_GPa": 44.3, "gap_slope_with_log_volume_eV": -4.22, "least_direct_gap_slope_with_log_volume_eV": -4.38, "hydrostatic_bulk_modulus_GPa": 95.2}, "structure": {"cell": {"a": 9.923, "b": 6.396, "c": 13.016, "beta": 101.28}, "sites": [["Sr", "4e", 0, 0.1101, 0.25], ["Sr", "8f", 0.0607, 0.2371, 0.9959], ["Ca", "8f", 0.1535, 0.4229, 0.7166], ["Si", "8f", 0.2219, 0.3626, 0.4228], ["N", "8f", 0.0602, 0.4558, 0.371], ["N", "8f", 0.1579, 0.0662, 0.6516], ["N", "8f", 0.2196, 0.0802, 0.4404]], "relaxed_in": "r²SCAN", "starting_structure": "a guess, made by putting other elements into another crystal's structure, and relaxing or resizing it with learned potentials"}, "ground_state": {"method": "r²SCAN", "program": "dft", "energy_above_hull_meV_per_atom": 0, "band_gap_eV": 2.21, "magnetic_order": "none"}, "notes_on_the_results": {"notes": ["With 2% less and more volume (steps of 0.02 in ln V), and the shape and atoms relaxed, the pressure changes by +1.99 and −1.81 GPa, which is a bulk modulus of 95.2 GPa. Each 1% of volume changes a by 0.24%, b by 0.48% and c by 0.26%, and the angles too.", "The r²SCAN gap changes by +85 meV when squeezed and by −84 meV when stretched, so dE/d ln V is −4.22 eV and dE/dP is 44.3 meV per GPa.", "The least direct gap changes by +88 meV when squeezed and by −87 meV when stretched, so its dE/d ln V is −4.38 eV and its dE/dP is 46.1 meV per GPa."]}, "run_times": {"this_property": ["r²SCAN relaxation in a fixed cell, 7 runs (26 atoms, 96 k-points): from 13 s (3 steps) to 25 s (4 steps) on 16 vCPUs (AMD EPYC), summing to 2.2 min.", "r²SCAN single point with band energies, 3 runs (26 atoms, bands at 32 k-points): from 8 s (24 k-points) to 11 s (30 k-points) on 16 vCPUs (AMD EPYC), summing to 28 s.", "Together these used 43 vCPU-minutes."]}}